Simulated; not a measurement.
{"formula": "Ni2Te2BrCl", "space_group": "Pmm2", "property": "one free layer's structure and bands, and the energy to peel it off the crystal", "method": {"name": "r²SCAN+rVV10", "program": "dft", "known_error": "Layers with moments or a Hubbard U are all but untested against measurement, and in our tests of r²SCAN+rVV10 on others its exfoliation energies lay within the wide scatter of measurements for three crystals and 35% under the one measurement for a fourth, and of gapless layers only graphene has been compared, whose work function it put 0.3 eV too low."}, "notes": ["The layer is polar, so its work functions are for its lower face and then its upper one, by the heights in its structure.", "The layer's values leave out spin–orbit coupling.", "The free layer keeps the order of spins that it has within the crystal, and no other was tried.", "Without a Hubbard U, r²SCAN can turn an insulating oxide or halide with moments into a metal, so the real layer may have a gap.", "The crystal's spins or orbitals distort it. The bulk structure given here averages that out, but the layer keeps it, and its strain and contacts are counted from the distorted crystal.", "The shortest contact between the crystal's layers is Te–Br.", "The layer was relaxed with about 14 Å of vacuum between its images, keeping its symmetry, and wasn't tested for distortions or unstable vibrations. Its cell is converged to about 0.3% by its stress, with any steps made between relaxations in fixed cells.", "The space group and the ground state are the bulk crystal's, as are the sizes of the errors in the later notes, though their warnings about the method hold for the layer too.", "The remaining notes are on the crystal's structure and ground state.", "Without a U, r²SCAN+rVV10 can turn an insulating oxide or halide with moments into a metal.", "r²SCAN+rVV10 can give a metal moments that are too large, or that the real one lacks, and can choose the wrong order."], "caution": "The crystal's structure or ground state is in some doubt; see the notes after the results.", "structure": {"free_layer": {"layer_group_in_its_standard_setting": "cmm2", "cell": {"a": 6.417, "b": 6.417, "gamma": 114.19}, "columns": ["element", "x", "y", "height_Å", "moment_within_its_sphere_μB"], "atoms": [["Ni", 0.5, 0.5, -1.142, -0.34], ["Ni", 0.0, 0.0, -1.072, 0.74], ["Ni", 0.0, 0.5, 0.962, -0.01], ["Ni", 0.5, 0.0, 0.962, -0.01], ["Te", 0.2463, 0.7537, -0.821, 0.0], ["Te", 0.7537, 0.2463, -0.821, 0.0], ["Te", 0.2628, 0.2628, 0.714, 0.01], ["Te", 0.7372, 0.7372, 0.714, 0.01], ["Br", 0.2389, 0.7611, 2.624, 0.0], ["Br", 0.7611, 0.2389, 2.624, 0.0], ["Cl", 0.2521, 0.2521, -2.624, 0.02], ["Cl", 0.7479, 0.7479, -2.624, 0.02]], "relaxed_in": "r²SCAN+rVV10"}, "bulk_crystal": {"cell": {"a": 3.495, "b": 5.379, "c": 7.167}, "sites": [["Ni", "1a", 0, 0, 0], ["Ni", "1d", 0.5, 0.5, 0.2881], ["Te", "1b", 0, 0.5, 0.0392], ["Te", "1c", 0.5, 0, 0.2545], ["Br", "1b", 0, 0.5, 0.5183], ["Cl", "1c", 0.5, 0, 0.7882]], "relaxed_in": "r²SCAN+rVV10", "starting_structure": "a calculated one, made by putting other elements into a structure from the Materials Project or the Crystallography Open Database and relaxing it with the learned potential PET-OMat"}}, "values": {"exfoliation_energy_meV_per_Å2": 20.5, "exfoliation_energy_meV_per_atom": 64, "layer_band_gap_eV": 0.0, "layer_states_at_fermi_level_per_eV_per_atom": 0.34, "layer_work_function_eV": [5.82, 5.31], "layer_step_in_vacuum_level_eV": 0.51, "layer_magnetic_order": "ferrimagnetic", "layer_net_moment_μB_per_formula_unit": 0.23, "layer_thickness_between_outermost_nuclei_Å": 5.25, "layer_strain_when_freed_percent": {"least": -0.3, "greatest": 0.1}, "layer_spacing_in_the_crystal_Å": 7.17, "shortest_contact_between_layers_Å": 3.68}, "ground_state": {"method": "r²SCAN+rVV10", "program": "dft", "energy_above_hull_meV_per_atom": 119, "magnetic_order": "ferrimagnetic", "kind_of_order_is_decided_in_this_method": false}, "notes_on_the_results": {"notes": ["The remaining notes are on the crystal's structure and ground state.", "The crystal's relaxation moved far from the starting structure.", "In its magnetic order, a distortion shifts atoms by up to 0.09 Å, which is averaged out in the structure that is given."]}, "run_times": {"this_property": ["r²SCAN+rVV10 single point, 7 runs (12 atoms, spin-polarised): from 38 s (81 k-points, cell with vacuum) to 3.0 min (810 k-points) on 16 vCPUs, summing to 15 min.", "r²SCAN+rVV10 relaxation in a fixed cell, 4 runs (12 atoms, 81 k-points, spin-polarised, cell with vacuum): from 46 s to 69 s (both of those: 5 steps) on 16 vCPUs, summing to 3.9 min.", "r²SCAN+rVV10 single point with band energies (12 atoms, 81 k-points, bands at 78 k-points, spin-polarised, cell with vacuum): 99 s on 16 vCPUs (Intel Xeon).", "Together these used 5.5 vCPU-hours."]}}